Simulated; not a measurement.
{"material": "amorphous SiO₂/largely crystalline HfO₂ with an oxide layer of 75% Y and 25% Mo", "family": "dipole layers between amorphous silica and largely crystalline hafnia", "design": {"dopant": "Y", "codopant": "Mo", "share": 25}, "added_cations_1e14_per_cm2": {"Mo": 1.81, "Y": 5.44}, "method": "Learned potentials made this structure. NEP89 quenched the two films, and PET-MAD relaxed them, and then, with every mass set to 25 u, melted the middle of the stack at 5000 K, held it at 3200 K for 4.5 ps, cooled it to 1400 K in 9 ps and then to 100 K, and relaxed it. r²SCAN at 500 eV (PAW, Γ point, dipole correction) then relaxed it for up to 12 steps, towards 0.12 eV/Å. Atoms tagged 0 stayed where the potentials put them, and those tagged 2 moved as one body. The undoped stacks' and crystalline oxides' values were calculated beforehand in the DFT code, with the same PAW files. A threshold shift is the vacuum step of a blank, which is the same stack with a layer of HfO₂, less this stack's.", "check_against_measurements": "This method missed its check: for six elements, differences between mean shifts were 0.32 V off, where 0.25 was allowed and predicting no change gives 0.44. That supports a large change's direction, and not its size. The other quantities are unchecked. No measured shift was compared for Mo. Measured with Y alone, in other stacks: −0.14 V for 0.1 nm of its oxide, and −0.22 V for 0.7 nm (Zheng et al., IEEE Transactions on Electron Devices, 2022).", "limits": "There is no silicon channel, gate metal or fixed charge, and the layer was put at the interface by hand. The potentials have no explicit long-range electrostatics. PET-MAD's energies favour large dipoles more than r²SCAN's do, so it probably exaggerates differences between layers. The slab's free faces can set its gap. The melt's height is fixed by an assumed volume for each oxide, which the added thickness mostly repeats.", "note": "This is one small glass. Its step scatters from glass to glass by 0.6 to 1.2 V, depending on the layer, so only the mean of many is a prediction. A state's shares are as the DFT code divides it among the atoms, and another division would give other shares.", "zero_of_the_shifts": "The blank only adds HfO₂ to HfO₂, which should shift nothing, yet its vacuum step lies 0.26 ± 0.05 V from that of the stack with no layer, for an unknown cause. So the zero of these shifts is unsure by about that much, and those from the blank were mostly more negative than the measured ones.", "threshold_shift_of_all_cells_V": {"mean": -0.419, "standard_error": 0.08, "cells": 128, "mean_from_the_stack_with_no_layer": -0.154}, "r2SCAN": {"vacuum_step_hafnia_less_silica_eV": -3.149, "slab_gap_eV": 2.047, "highest_filled_state_shares": {"O": 0.95, "Si": 0.03, "Hf": 0.0, "Y": 0.02, "Mo": 0.0}, "lowest_empty_state_shares": {"O": 0.39, "Si": 0.0, "Hf": 0.08, "Y": 0.02, "Mo": 0.51}, "threshold_shift_V": 2.381, "largest_force_left_eV_per_angstrom": 0.078, "dopants": {"Mo": {"effective_coordination_number": 3.98, "oxygen_bond_angstrom": 1.774, "share_of_its_oxygens_on_Si": 0.0, "share_of_its_oxygens_on_Hf": 0.38}, "Y": {"effective_coordination_number": 4.77, "oxygen_bond_angstrom": 2.239, "share_of_its_oxygens_on_Si": 0.57, "share_of_its_oxygens_on_Hf": 0.13}}, "Si_O_Si_bridges": 42, "oxygens_on_one_Si": 12, "O_O_bonds": 0}, "structure_from_the_learned_potentials": {"cell_angstrom": [10.5, 10.5, 30.0], "elements": "O Si Si O O Si Si O O Si O O O O O O Si Si O O O O O Si O O O O O Si O O Si Si Si O O O O O Si O Si O O Si O Si O O O O O O Si Si Si O Si O Si O O O O O Si Si Si O O O O O Hf O O O O O Hf O Hf O Hf O O O O Hf O O O O O Hf O Hf Hf O Hf O O Hf Hf O O O O Hf O O Hf O O Hf Hf O Hf Hf O Hf Hf O O O Hf O O O O Hf O Hf O O Hf Hf O O O O O O O O O O O O Y O O Y O O Y O Y Y Y O Mo O Mo O O", "tags": "10001001011011011111001100001111101001110010110010011001110010110010011122221221212122121122222112222121121211221221121211111121211221122211111111111111111111111111111", "positions_angstrom": [[0.894, 5.864, 9.803], [0.858, 0.258, 6.752], [0.683, 7.931, 6.404], [0.767, 7.976, 8.034], [7.403, 1.583, 13.565], [5.648, 7.048, 6.658], [1.409, 3.101, 6.817], [3.354, 3.28, 14.955], [6.904, 7.275, 5.606], [5.09, 10.195, 10.574], [10.092, 9.382, 10.027], [8.52, 2.298, 8.279], [3.916, 0.61, 10.051], [5.367, 4.974, 14.559], [2.857, 6.079, 8.124], [3.075, 8.323, 13.053], [2.124, 7.265, 15.653], [7.449, 1.047, 12.061], [7.098, 5.213, 12.183], [4.673, 8.759, 11.163], [10.346, 3.455, 6.559], [1.143, 9.414, 5.87], [9.976, 0.898, 17.305], [10.101, 10.146, 11.46], [4.306, 6.373, 6.002], [8.108, 4.556, 7.058], [7.948, 8.412, 7.691], [8.141, 2.042, 5.806], [8.542, 10.315, 12.017], [8.161, 3.024, 9.67], [9.591, 5.71, 11.697], [1.313, 9.725, 18.689], [4.01, 4.698, 15.448], [8.178, 8.204, 6.07], [5.603, 5.128, 12.871], [1.36, 10.481, 8.275], [1.685, 6.778, 5.876], [5.914, 0.534, 11.782], [6.326, 9.716, 9.62], [9.631, 9.745, 14.779], [8.206, 0.493, 6.36], [6.148, 6.028, 7.807], [0.07, 4.824, 10.731], [6.993, 0.261, 7.455], [0.889, 7.678, 14.672], [3.34, 9.383, 14.268], [1.627, 2.932, 8.404], [8.802, 3.104, 6.883], [7.799, 7.665, 11.68], [5.395, 8.51, 7.388], [6.852, 3.969, 9.309], [9.514, 3.873, 9.932], [3.26, 6.479, 10.849], [9.749, 0.4, 6.874], [2.838, 5.842, 6.53], [2.259, 6.702, 9.559], [8.074, 6.167, 11.232], [4.894, 3.838, 12.3], [6.639, 9.308, 8.123], [1.596, 1.596, 6.184], [0.518, 9.197, 14.161], [2.412, 4.269, 6.244], [5.007, 6.63, 12.682], [7.854, 2.056, 10.893], [9.667, 7.594, 5.88], [8.064, 9.692, 5.365], [3.951, 7.542, 11.883], [0.899, 9.18, 9.125], [7.376, 5.182, 8.375], [8.041, 6.106, 9.575], [1.103, 3.864, 11.5], [2.09, 8.356, 9.886], [4.608, 6.512, 22.824], [4.278, 8.262, 24.635], [3.13, 10.012, 24.209], [7.087, 4.762, 24.588], [8.9, 6.998, 19.677], [9.531, 8.265, 24.632], [7.13, 10.016, 22.629], [6.389, 8.321, 20.959], [0.466, 1.262, 23.102], [0.631, 4.681, 20.888], [5.723, 4.762, 23.11], [3.391, 8.376, 15.61], [3.133, 3.012, 24.206], [1.835, 4.768, 24.585], [0.485, 2.018, 15.032], [7.136, 6.506, 22.627], [5.814, 4.793, 20.961], [3.373, 8.746, 17.944], [4.606, 3.012, 22.816], [4.604, 10.015, 22.824], [9.857, 6.516, 22.819], [1.833, 1.262, 24.575], [9.53, 4.768, 24.635], [2.066, 10.114, 20.535], [4.297, 4.665, 17.038], [8.386, 6.513, 24.212], [5.721, 1.265, 23.113], [9.528, 1.258, 24.63], [8.384, 3.014, 24.217], [2.808, 5.852, 15.279], [1.88, 3.016, 22.622], [9.838, 1.395, 19.216], [10.181, 8.286, 18.646], [7.136, 3.013, 22.631], [3.127, 4.571, 20.155], [9.856, 3.016, 22.826], [0.679, 1.228, 20.91], [4.798, 0.982, 19.125], [9.85, 10.013, 22.814], [7.089, 8.262, 24.581], [9.681, 5.04, 19.337], [1.88, 10.01, 22.622], [1.885, 6.512, 22.622], [7.18, 3.061, 20.448], [4.768, 4.946, 18.913], [4.275, 1.267, 24.634], [7.391, 10.114, 20.544], [3.132, 6.512, 24.21], [3.823, 9.566, 19.79], [1.945, 2.99, 20.477], [2.054, 6.398, 20.421], [3.508, 6.936, 19.133], [1.055, 2.614, 18.704], [1.83, 10.098, 14.55], [0.471, 4.767, 23.108], [1.641, 7.722, 17.14], [1.837, 8.264, 24.579], [5.578, 2.946, 19.032], [1.124, 8.265, 20.902], [8.384, 10.012, 24.211], [7.086, 1.267, 24.59], [7.101, 6.482, 20.494], [6.339, 6.06, 18.737], [4.277, 4.758, 24.629], [0.47, 8.266, 23.104], [5.718, 8.264, 23.11], [0.698, 6.436, 19.029], [5.915, 1.182, 20.982], [8.314, 4.782, 20.776], [8.796, 3.15, 18.968], [2.855, 1.93, 12.474], [8.336, 3.616, 15.437], [9.443, 5.462, 17.31], [7.119, 0.396, 16.378], [0.443, 0.966, 11.323], [3.215, 1.469, 20.355], [6.737, 8.548, 15.215], [8.391, 1.422, 20.705], [8.172, 8.38, 13.554], [8.491, 6.479, 14.705], [3.566, 0.387, 17.561], [1.552, 1.337, 16.74], [8.5, 8.53, 17.408], [9.262, 9.791, 19.673], [8.896, 1.403, 15.327], [5.34, 8.564, 17.487], [2.157, 1.958, 10.316], [1.552, 3.203, 13.535], [4.734, 1.974, 13.393], [6.492, 10.413, 18.808], [9.237, 5.118, 15.541], [4.463, 10.456, 14.268], [6.905, 9.214, 16.823], [0.144, 9.046, 12.579], [0.277, 4.834, 14.798]]}, "structure_after_r2SCAN": {"cell_angstrom": [10.5, 10.5, 30.0], "elements": "O Si Si O O Si Si O O Si O O O O O O Si Si O O O O O Si O O O O O Si O O Si Si Si O O O O O Si O Si O O Si O Si O O O O O O Si Si Si O Si O Si O O O O O Si Si Si O O O O O Hf O O O O O Hf O Hf O Hf O O O O Hf O O O O O Hf O Hf Hf O Hf O O Hf Hf O O O O Hf O O Hf O O Hf Hf O Hf Hf O Hf Hf O O O Hf O O O O Hf O Hf O O Hf Hf O O O O O O O O O O O O Y O O Y O O Y O Y Y Y O Mo O Mo O O", "tags": "10001001011011011111001100001111101001110010110010011001110010110010011122221221212122121122222112222121121211221221121211111121211221122211111111111111111111111111111", "positions_angstrom": [[0.87, 5.853, 9.765], [0.858, 0.258, 6.752], [0.683, 7.931, 6.404], [0.767, 7.976, 8.034], [7.381, 1.565, 13.519], [5.648, 7.048, 6.658], [1.409, 3.101, 6.817], [3.391, 3.2, 14.824], [6.904, 7.275, 5.606], [5.11, 10.149, 10.534], [10.095, 9.45, 10.012], [8.52, 2.298, 8.279], [3.956, 0.564, 9.973], [5.409, 4.906, 14.462], [2.857, 6.079, 8.124], [3.114, 8.303, 12.992], [2.187, 7.18, 15.548], [7.449, 0.994, 12.028], [7.128, 5.186, 12.111], [4.68, 8.705, 11.083], [10.346, 3.455, 6.559], [1.143, 9.414, 5.87], [10.002, 0.762, 17.175], [10.137, 10.179, 11.456], [4.306, 6.373, 6.002], [8.108, 4.556, 7.058], [7.948, 8.412, 7.691], [8.141, 2.042, 5.806], [8.584, 10.298, 12.043], [8.15, 3.012, 9.668], [9.622, 5.72, 11.685], [1.379, 9.68, 18.541], [4.051, 4.603, 15.326], [8.178, 8.204, 6.07], [5.629, 5.081, 12.776], [1.36, 10.481, 8.275], [1.685, 6.778, 5.876], [5.92, 0.46, 11.768], [6.384, 9.694, 9.633], [9.707, 9.649, 14.738], [8.206, 0.493, 6.36], [6.148, 6.028, 7.807], [0.085, 4.807, 10.718], [6.993, 0.261, 7.455], [0.961, 7.595, 14.564], [3.419, 9.328, 14.216], [1.627, 2.932, 8.404], [8.802, 3.104, 6.883], [7.808, 7.649, 11.608], [5.395, 8.51, 7.388], [6.852, 3.969, 9.309], [9.5, 3.84, 9.986], [3.241, 6.445, 10.812], [9.749, 0.4, 6.874], [2.838, 5.842, 6.53], [2.232, 6.694, 9.535], [8.108, 6.147, 11.182], [4.927, 3.791, 12.2], [6.639, 9.308, 8.123], [1.596, 1.596, 6.184], [0.589, 9.129, 14.1], [2.412, 4.269, 6.244], [5.012, 6.578, 12.618], [7.832, 1.994, 10.851], [9.667, 7.594, 5.88], [8.064, 9.692, 5.365], [3.966, 7.496, 11.818], [0.899, 9.18, 9.125], [7.376, 5.182, 8.375], [8.096, 6.089, 9.538], [1.148, 3.86, 11.458], [2.06, 8.345, 9.91], [4.734, 6.361, 22.651], [4.403, 8.11, 24.462], [3.255, 9.861, 24.036], [7.212, 4.611, 24.416], [9.036, 6.839, 19.536], [9.656, 8.114, 24.459], [7.255, 9.864, 22.456], [6.502, 8.165, 20.797], [0.591, 1.111, 22.93], [0.745, 4.53, 20.738], [5.848, 4.61, 22.938], [3.476, 8.271, 15.52], [3.258, 2.861, 24.034], [1.96, 4.616, 24.412], [0.509, 1.884, 14.935], [7.261, 6.355, 22.454], [5.928, 4.651, 20.796], [3.51, 8.602, 17.802], [4.731, 2.861, 22.643], [4.729, 9.864, 22.652], [9.982, 6.365, 22.646], [1.959, 1.111, 24.402], [9.656, 4.616, 24.463], [2.175, 9.99, 20.359], [4.359, 4.526, 16.911], [8.511, 6.361, 24.039], [5.846, 1.113, 22.941], [9.654, 1.107, 24.458], [8.509, 2.862, 24.044], [2.86, 5.765, 15.2], [2.006, 2.865, 22.45], [9.942, 1.234, 19.075], [10.306, 8.135, 18.514], [7.261, 2.862, 22.458], [3.236, 4.42, 19.976], [9.982, 2.865, 22.654], [0.794, 1.091, 20.77], [4.909, 0.845, 18.948], [9.975, 9.861, 22.641], [7.214, 8.111, 24.408], [9.803, 4.878, 19.177], [2.006, 9.858, 22.449], [2.01, 6.361, 22.45], [7.302, 2.91, 20.27], [4.891, 4.794, 18.758], [4.4, 1.116, 24.462], [7.496, 9.96, 20.375], [3.258, 6.36, 24.037], [3.935, 9.437, 19.644], [2.05, 2.847, 20.304], [2.171, 6.241, 20.244], [3.62, 6.802, 18.986], [1.135, 2.466, 18.561], [1.897, 10.016, 14.554], [0.596, 4.615, 22.935], [1.704, 7.657, 17.032], [1.962, 8.113, 24.406], [5.698, 2.803, 18.865], [1.227, 8.119, 20.7], [8.509, 9.86, 24.038], [7.212, 1.115, 24.417], [7.229, 6.333, 20.316], [6.461, 5.913, 18.569], [4.402, 4.607, 24.457], [0.595, 8.115, 22.931], [5.844, 8.112, 22.938], [0.827, 6.257, 18.859], [6.024, 1.027, 20.813], [8.426, 4.63, 20.612], [8.894, 2.995, 18.819], [2.922, 1.816, 12.389], [8.385, 3.519, 15.345], [9.563, 5.348, 17.177], [7.189, 0.252, 16.248], [0.46, 1.017, 11.392], [3.325, 1.342, 20.172], [6.824, 8.401, 15.103], [8.494, 1.269, 20.556], [8.275, 8.278, 13.468], [8.565, 6.371, 14.592], [3.681, 0.25, 17.417], [1.586, 1.12, 16.579], [8.618, 8.403, 17.29], [9.368, 9.631, 19.551], [8.92, 1.314, 15.208], [5.45, 8.399, 17.366], [2.204, 1.901, 10.224], [1.566, 3.044, 13.413], [4.782, 1.936, 13.318], [6.602, 10.26, 18.644], [9.312, 5.006, 15.413], [4.518, 10.421, 14.257], [7.014, 9.072, 16.705], [0.222, 9.039, 12.518], [0.337, 4.706, 14.649]]}, "run_times": ["melt and quench of 2 cells with the learned potential PET-MAD, 64 runs (167 atoms): 3,238 to 5,527 s each on 4 vCPUs (AMD EPYC, Intel Xeon).", "r²SCAN relaxation, 128 runs (167 atoms): 131 to 953 s each on 16 vCPUs (AMD EPYC, Intel Xeon).", "HSE06 single point, 4 runs (167 atoms): 482 to 805 s each on 16 vCPUs (AMD EPYC, Intel Xeon)."]}